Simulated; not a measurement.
{"formula": "SrCuBiSb", "space_group": "P4/nmm", "property": "electric field gradients and quadrupole couplings", "method": {"name": "r²SCAN+rVV10", "program": "dft", "known_error": "In our tests on 74 crystals, 83 quadrupole couplings of various elements lay typically 10% from the measured ones, and within 25% four times in five, though small ones can be far off."}, "notes": ["The gradients are for atoms at rest. Vzz is the tensor's principal value of largest size. A coupling is the size of eQVzz/h, for the isotope's tabulated quadrupole moment Q (Stone, IAEA, INDC(NDS)-0833, 2021, and for Bi arXiv:2503.19488). The gradients are calculated with harder PAW data than usual, which can change the gradients at elements other than Bi by about a tenth.", "Spin–orbit coupling is left out, which can move the gradients at and beside Bi and Sb. In our tests it moved some heavy elements' by next to nothing, and Bi's in Bi₂Se₃ by over half."], "caution": "Some of these results are doubtful; see the notes after them.", "values": {"sites": {"Sr": {"Vzz_1e21_V_per_m2": 0.52, "asymmetry": 0.0, "isotope": "87Sr", "quadrupole_coupling_size_MHz": 3.82, "highest_NQR_line_MHz": 0.637}, "Cu": {"Vzz_1e21_V_per_m2": -0.4, "asymmetry": 0.0, "isotope": "63Cu", "quadrupole_coupling_size_MHz": 2.15, "highest_NQR_line_MHz": 1.08}, "Bi": {"Vzz_1e21_V_per_m2": -83.7, "asymmetry": 0.0, "Vzz_axis": "along c", "isotope": "209Bi", "quadrupole_coupling_size_MHz": 854, "highest_NQR_line_MHz": 142}, "Sb": {"Vzz_1e21_V_per_m2": 6.92, "asymmetry": 0.0, "isotope": "121Sb", "quadrupole_coupling_size_MHz": 90.8, "highest_NQR_line_MHz": 27.3}}}, "structure": {"origin_choice": 2, "cell": {"a": 4.489, "c": 10.696}, "sites": [["Sr", "2c", 0.25, 0.25, 0.2361], ["Cu", "2a", 0.75, 0.25, 0], ["Bi", "2b", 0.75, 0.25, 0.5], ["Sb", "2c", 0.25, 0.25, 0.8713]], "relaxed_in": "r²SCAN+rVV10", "starting_structure": "a calculated one from the Alexandria database"}, "ground_state": {"method": "r²SCAN+rVV10", "program": "dft", "energy_above_hull_meV_per_atom": 52, "magnetic_order": "none"}, "notes_on_the_results": {"notes": ["By Löwdin's projections, Bi's p orbital along the axis of Vzz holds 1.37 electrons, and the two across it 0.97 each on average. These counts move charge from anions to cations, so they compare only between sites with like neighbours, and to about 0.03 electron. In our tests such counts followed large changes of a gradient, but not always those of about 10%.", "At Sr, Cu and Sb, a coarser mesh of k-points may change the gradient by up to a quarter, or by 0.04 × 10²¹ V/m² where it is small."]}, "run_times": {"this_property": ["r²SCAN+rVV10 single point with electric field gradients, 2 runs (8 atoms, 800 eV cutoff): 28 s (800 k-points) and 46 s (1,960 k-points) on 16 vCPUs (AMD EPYC).", "r²SCAN+rVV10 single point (8 atoms, 384 k-points): 25 s on 4 vCPUs (AMD EPYC).", "Together these used 21 vCPU-minutes."]}}